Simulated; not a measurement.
{"formula": "Rb3USb3Se8", "space_group": "R-3m", "property": "effective masses", "method": {"name": "r²SCAN+rVV10 without spin–orbit coupling or phonons, as the bare bands' conductivity masses, averaged over each edge's carriers at 300 K", "program": "The DFT code and BoltzTraP2 26.3.1"}, "notes": ["A carrier's mass is the harmonic mean over directions.", "The distance to the next band is the least at one k-point, among the states within 0.1 eV of the edge.", "The masses are averaged over magnetic domains.", "The moments are held in their order, which a real crystal may have lost at 300 K. Another order, even of nearly the same energy, can halve or double a heavy mass.", "Values are capped at 50 mₑ. A heavier mass is only rough, and the interpolation's noise can make it far too light.", "In reality an actinide's 5f bands are much changed by spin–orbit coupling and by correlation, which are left out, so the figures for any edge that is made of them are only a rough guide.", "The remaining notes are on the crystal's structure and ground state.", "A partly filled 5f shell has several states in r²SCAN, and a calculation can end in one that is up to 0.1 eV per atom above the lowest, with another gap and another ranking of the magnetic orders.", "The ground state's moments on uranium are the spins alone, without the orbital moments that spin–orbit coupling brings. The real moments on uranium, and their order, may be quite different, or they may vanish.", "r²SCAN puts the filled 5f levels of uranium too high and the empty ones too low, so the real gap may be much wider than r²SCAN's.", "With spin–orbit coupling a gap in r²SCAN+rVV10 is usually too narrow, so it needn't be nearer the real one than the gap without.", "r²SCAN+rVV10 can choose the wrong magnetic order, or give one to a crystal that really has none."], "caution": "Some of these results are doubtful; see the notes after them.", "values": {"electron_mass_mₑ": "over 50", "electron_masses_by_direction_mₑ": {"in the ab plane": "over 50", "along c": "over 50"}, "electron_density_of_states_mass_mₑ": 16, "effective_density_of_conduction_states_at_300_K_per_cm3": 1.6e+21, "distance_to_the_next_conduction_band_of_its_spin_eV": 0.03, "hole_mass_mₑ": 3.0, "hole_masses_by_direction_mₑ": {"in the ab plane": 2.1, "along c": 46}, "hole_density_of_states_mass_mₑ": 3.6, "effective_density_of_valence_states_at_300_K_per_cm3": 1.7e+20, "distance_to_the_next_valence_band_of_its_spin_eV": 0.05}, "structure": {"cell": {"a": 8.349, "c": 24.1}, "sites": [["Rb", "9d", 0.5, 0, 0.5], ["U", "3a", 0, 0, 0], ["Sb", "9e", 0.5, 0, 0], ["Se", "6c", 0, 0, 0.2667], ["Se", "18h", 0.1649, 0.8351, 0.0648]], "relaxed_in": "r²SCAN+rVV10", "starting_structure": "a calculated one from the Alexandria database"}, "ground_state": {"method": "r²SCAN+rVV10", "program": "dft", "energy_above_hull_meV_per_atom": 27, "magnetic_order": "antiferromagnetic"}, "notes_on_the_results": {"notes": ["Electrons: 140 mₑ in the ab plane and 420 along c, with a harmonic mean of 180. Their density-of-states mass, with all bands and valleys, is 16.1 mₑ. At the edge's own wavevector, the next band of its spin lies 0.23 eV higher. Among the states within 0.1 eV of the edge, that vertical distance falls to about 0.03 eV.", "The gap of these bands, 0.78 eV, is well under HSE06's, 1.45, so their edges may be other states than the real ones, or have other shapes.", "The magnetic cell is twice as large as the crystal's primitive cell. That folds the bands, so the next band can be the same one, brought from another wavevector.", "The remaining notes are on the crystal's structure and ground state.", "In its magnetic order, a distortion shifts atoms by up to 0.02 Å, which is averaged out in the structure that is given.", "The ground state's band edges weren't searched for again with spin–orbit coupling, so its gap with that may be too wide."], "on_the_method": {"known_error": "We have no test on magnets or on bands as narrow as its electrons' and holes', whose masses depend strongly on the functional, and whose real carriers often hop as small polarons."}}, "run_times": {"this_property": ["r²SCAN+rVV10 single point with band energies, 7 runs (30 atoms, 48 k-points, spin-polarised): from 36 s (bands at 1 k-point) to 7.3 min (bands at 320 k-points) on 16 vCPUs (AMD EPYC), summing to 19 min.", "BoltzTraP2, band interpolation and Boltzmann transport (30 atoms, 10 bands, 438 irreducible k-points): 6 s on 4 vCPUs (AMD EPYC).", "Together these used 5.1 vCPU-hours."]}}